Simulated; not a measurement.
{"formula": "WNi9Sn2", "space_group": "P4/mmm", "property": "plasma frequency and Fermi velocity", "method": {"name": "r²SCAN", "program": "The DFT code and BoltzTraP2 26.3.1", "known_error": "In our tests on 28 metals, its plasma frequencies missed the measured ones by 13% in the median and were mostly too high, most of all in the magnets Fe and FeSn, at 1.7 and 2.6 times the measured."}, "notes": ["BoltzTraP2 interpolated the bands from 860 irreducible k-points. The sums over the Fermi surface are at 300 K, without spin–orbit coupling. The plasma frequency is Drude's, unscreened. All electrons are taken to have one mean free path λ, which isn't calculated. Correlations that make electrons heavier are left out."], "structure": {"cell": {"a": 3.659, "c": 10.982}, "sites": [["W", "1a", 0, 0, 0], ["Ni", "1c", 0.5, 0.5, 0], ["Ni", "2e", 0, 0.5, 0.5], ["Ni", "2h", 0.5, 0.5, 0.3272], ["Ni", "4i", 0, 0.5, 0.1558], ["Sn", "2g", 0, 0, 0.3328]], "relaxed_in": "r²SCAN", "starting_structure": "a calculated one from the Alexandria database"}, "values": {"plasma_frequency_eV": 2.55, "rms_fermi_velocity_1e5_m_per_s": 1.81, "resistivity_times_mean_free_path_1e-16_ohm_m2": 15.1, "lowest_plasma_frequency_eV": 2.08, "highest_plasma_frequency_eV": 2.76, "resistivity_times_mean_free_path_along_best_axis_1e-16_ohm_m2": 13.0, "resistivity_times_mean_free_path_along_worst_axis_1e-16_ohm_m2": 22.5}, "ground_state": {"method": "r²SCAN", "program": "dft", "energy_above_hull_meV_per_atom": 33, "magnetic_order": "none"}, "notes_on_the_results": {"notes": ["The plasma frequency is 2.76 eV in the ab plane and 2.08 along c, with a root mean square of 2.55. On their own k-mesh, these sums have 0.94 states per eV and atom at the Fermi level.", "The resistivity times λ is 13.0 × 10⁻¹⁶ Ω m² in the ab plane and 22.5 along c, with a harmonic mean of 15.1."]}, "run_times": {"this_property": ["r²SCAN single point with band energies (12 atoms, 288 k-points, bands at 60 k-points): 36 s on 4 vCPUs (Intel Xeon).", "r²SCAN single point with band energies, 7 runs (12 atoms, 288 k-points): from 7 s (bands at 140 k-points) to 20 s (bands at 320 k-points) on 16 vCPUs, summing to 1.8 min.", "BoltzTraP2, band interpolation and Boltzmann transport, 4 runs (12 atoms, 12 bands): from 4 s (60 irreducible k-points) to 8 s (860 irreducible k-points) on 4 vCPUs (AMD EPYC), summing to 21 s.", "Together these used 32 vCPU-minutes."]}}